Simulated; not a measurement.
{"formula": "Bi2Se2S", "space_group": "R3m", "property": "Bader charges", "method": {"name": "r²SCAN+rVV10, with Bader's analysis of the density", "program": "our DFT code", "known_error": "In our tests on over 100 crystals, our DFT code's and VASP's mean charges of an element differed by 0.01 e in the median, and by about 0.3 e at most, in perchlorates, where our DFT code's match a calculation with all the electrons."}, "notes": ["Sites are numbered by element in the order of the structure's list, and are given only where an element's atoms differ by 0.05 e or more.", "A Bader charge is not an oxidation state: in a salt it's usually smaller, and in an alloy it also counts how the atoms share the space.", "Our own script averages the atoms' charges, and gives any maximum of the density on a bond between two like atoms of a non-metal or metalloid to those atoms.", "The values leave out spin–orbit coupling.", "The remaining notes are on the crystal's structure and ground state.", "The ground state's two gaps alone don't show whether spin–orbit coupling has inverted the bands.", "Without spin–orbit coupling, the gap in r²SCAN+rVV10 of a compound of Pb, Bi or Po can be far wider than the real one, as it is in PbTe and Bi₂Te₃.", "With spin–orbit coupling a gap in r²SCAN+rVV10 is usually too narrow, unless the bands are inverted, so it needn't be nearer the real one than the gap without."], "values": {"mean_charges_e": {"Bi": 1.18, "Se": -0.77, "S": -0.82}, "charges_of_unlike_sites_e": {"Bi1": 1.1, "Bi2": 1.26, "Se1": -0.63, "Se2": -0.91}, "mean_basin_volumes_Å3": {"Bi": 23.6, "Se": 31.5, "S": 30.3}}, "structure": {"cell": {"a": 4.104, "c": 28.899}, "sites": [["Bi", "3a", 0, 0, 0], ["Bi", "3a", 0, 0, 0.1981], ["Se", "3a", 0, 0, 0.3876], ["Se", "3a", 0, 0, 0.5985], ["S", "3a", 0, 0, 0.8168]], "relaxed_in": "r²SCAN+rVV10", "starting_structure": "a calculated one from the Open Quantum Materials Database"}, "ground_state": {"method": "r²SCAN+rVV10", "program": "our DFT code", "energy_above_hull_meV_per_atom": 23, "magnetic_order": "none"}, "notes_on_the_results": {"notes": ["The remaining notes are on the crystal's structure and ground state.", "The crystal lies 23 meV per atom above another structure of this formula, one built by analogy with a form of Bi₂Te₂S, in space group R-3m."]}, "run_times": {"this_property": ["Our DFT code, r²SCAN+rVV10 single point with Bader charges (5 atoms, 338 k-points): 46 s on 4 vCPUs (Intel Xeon)."]}}